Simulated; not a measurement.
{"formula": "Fe2CoGa", "space_group": "F-43m", "property": "relaxed structure and ground state", "method": {"name": "RPBE", "program": "dft", "in_general": "The crystal is relaxed with density functional theory in a plane-wave PAW code, using RPBE, a GGA functional, with spin. DFT starts from a learned potential's guess (PET-MAD or PET-OMat) where that lies near the starting structure, and from the starting structure too where the guess goes far. A few collinear magnetic orders are tried wherever a moment survives, and the relaxation keeps the starting symmetry unless such an order lowers it. All this is at 0 K, for perfectly ordered crystals, without zero-point energy, spin–orbit coupling, a Hubbard U or long-range dispersion forces."}, "structure": {"cell": {"a": 5.795}, "sites": [["Fe", "4a", 0, 0, 0], ["Fe", "4c", 0.25, 0.25, 0.25], ["Co", "4b", 0.5, 0.5, 0.5], ["Ga", "4d", 0.75, 0.75, 0.75]], "relaxed_in": "RPBE", "starting_structure": "a calculated one from the Materials Project", "before_relaxation": {"space_group": "F-43m", "cell": {"a": 5.711}, "sites": [["Fe", "4a", 0, 0, 0], ["Fe", "4c", 0.25, 0.25, 0.25], ["Co", "4b", 0.5, 0.5, 0.5], ["Ga", "4d", 0.75, 0.75, 0.75]]}}, "values": {"volume_Å3_per_atom": 12.16, "density_g_per_cm3": 8.2, "formation_energy_eV_per_atom": -0.13, "band_gap_eV": 0.0, "magnetic_order": "ferromagnetic", "net_spin_moment_μB_per_formula_unit": 5.66, "largest_atomic_spin_moment_μB": 2.62}, "notes_on_the_results": {"notes": ["Relaxed Fe₂CoGa: space group F-43m, 4 atoms in the primitive cell, 12.16 Å³ per atom, 8.20 g/cm³", "Neighbours: Fe1 has 4 Fe at 2.51 Å, 4 Ga at 2.51 Å and 6 Co at 2.90 Å. Fe2 has 4 Co at 2.51 Å, 4 Fe at 2.51 Å and 6 Ga at 2.90 Å. Co has 10 Fe (4 at 2.51 and 6 at 2.90 Å) and 4 Ga at 2.51 Å. Ga has 10 Fe (4 at 2.51 and 6 at 2.90 Å) and 4 Co at 2.51 Å.", "Formation energy: −0.130 eV per atom, from ferromagnetic bcc Fe (space group Im-3m), ferromagnetic hcp Co (space group P6_3/mmc) and α-Ga (space group Cmce).", "Magnetism: ferromagnetic, with a net moment of 5.66 μB per formula unit (μ₀M = 1.356 T). The moments within atomic spheres, whose radii are about 0.4 of each atom's shortest bond and so grow with it, are Fe1 2.05, Fe2 2.62, Co 1.26, Ga −0.07 μB.", "This is the lowest state found from 17 collinear starts. On the structure relaxed from parallel spins, rougher runs with fewer k-points give the states these energies in meV per Fe or Co atom, by the share of pairs that are opposed: parallel, 0; 1/4 of Fe1–Fe2 at 2.51 Å and 1/3 of Co–Fe1 at 2.90 Å, +79; 1/4 of Fe1–Fe2 at 2.51 Å and half of Co–Fe1 at 2.90 Å (1.0 μB on Co), +85. With each relaxed and with the full k-points, the best other state lies 82 meV per Fe or Co atom higher. The list leaves out further states, from +121 up.", "Band gap (RPBE): none, so it is a metal. The density of states at the Fermi level, averaged over about 0.1 eV, is 0.96 per eV per atom. Its spin polarisation is 47%, in favour of the minority spin."]}, "run_times": {"this_calculation": ["The learned potential PET-OMat, first guess at the structure, which DFT may not use (4 atoms): 11 s on 4 vCPUs (AMD EPYC).", "RPBE single point, 12 runs: from 5 s (4 atoms, 9×9×9 k-mesh, spin-polarised, light settings) to 66 s (16 atoms, 216 k-points, spin-polarised, light settings) on 4 vCPUs, summing to 3.3 min.", "RPBE relaxation, 2 runs (4 atoms, spin-polarised): 15 s (9×9×9 k-mesh, 6 steps) and 38 s (16×16×16 k-mesh, 5 steps) on 4 vCPUs (Intel Xeon).", "RPBE relaxation (8 atoms, 500 k-points, spin-polarised, 5 steps): 8 s on 16 vCPUs (AMD EPYC).", "RPBE single point, 8 runs (spin-polarised, light settings): from 7 s (4 atoms, 8×8×8 k-mesh) to 55 s (4 atoms, 9×9×9 k-mesh) on 4 vCPUs, summing to 3.8 min.", "RPBE single point with band energies (4 atoms, 16×16×16 k-mesh, bands at 145 k-points, spin-polarised): 21 s on 4 vCPUs (Intel Xeon).", "Together these used 36 vCPU-minutes."]}}